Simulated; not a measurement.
{"formula": "CaPdSb", "space_group": "Pnma", "property": "plasma frequency and Fermi velocity", "method": {"name": "r²SCAN", "program": "The DFT code and BoltzTraP2 26.3.1", "known_error": "In our tests on 28 metals, its plasma frequencies missed the measured ones by 13% in the median and were mostly too high, most of all in the magnets Fe and FeSn, at 1.7 and 2.6 times the measured."}, "notes": ["BoltzTraP2 interpolated the bands from 899 irreducible k-points. The sums over the Fermi surface are at 300 K, without spin–orbit coupling. The plasma frequency is Drude's, unscreened. All electrons are taken to have one mean free path λ, which isn't calculated. Correlations that make electrons heavier are left out."], "structure": {"cell": {"a": 7.39, "b": 4.636, "c": 7.93}, "sites": [["Ca", "4c", 0.0053, 0.25, 0.2034], ["Pd", "4c", 0.3167, 0.25, 0.9201], ["Sb", "4c", 0.2001, 0.25, 0.5936]], "relaxed_in": "r²SCAN", "starting_structure": "a calculated one from the Materials Project"}, "values": {"plasma_frequency_eV": 3.74, "rms_fermi_velocity_1e5_m_per_s": 5.21, "resistivity_times_mean_free_path_1e-16_ohm_m2": 19.1, "lowest_plasma_frequency_eV": 3.0, "highest_plasma_frequency_eV": 4.65, "resistivity_times_mean_free_path_along_best_axis_1e-16_ohm_m2": 12.0, "resistivity_times_mean_free_path_along_worst_axis_1e-16_ohm_m2": 28.6}, "ground_state": {"method": "r²SCAN", "program": "dft", "energy_above_hull_meV_per_atom": 0, "magnetic_order": "none"}, "notes_on_the_results": {"notes": ["The plasma frequency is 4.65 eV along b, 3.37 along c and 3.00 along a, with a root mean square of 3.74. On their own k-mesh, these sums have 0.45 states per eV and atom at the Fermi level.", "The resistivity times λ is 12.0 × 10⁻¹⁶ Ω m² along b, 25.8 along c and 28.6 along a, with a harmonic mean of 19.1."]}, "run_times": {"this_property": ["r²SCAN single point with band energies, 7 runs (12 atoms, 168 k-points): from 12 s (bands at 60 k-points) to 48 s (bands at 899 k-points) on 16 vCPUs (AMD EPYC), summing to 2.9 min.", "BoltzTraP2, band interpolation and Boltzmann transport, 4 runs (12 atoms, 6 bands): from 3 s (60 irreducible k-points) to 7 s (899 irreducible k-points) on 4 vCPUs (AMD EPYC), summing to 17 s.", "Together these used 48 vCPU-minutes."]}}